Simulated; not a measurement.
{"material": "amorphous SrO on SiGe", "family": "amorphous insulators on silicon, germanium and other cubic channels", "design": {"channel": "SiGe", "host": "Sr", "guest": null, "share": 0.3, "nitrogen": 0}, "what": "one periodic stack of amorphous SrO and SiGe(001), with two interfaces", "formula": "Sr58Ge44O74Si44", "method": "A stack is periodic, with two abrupt interfaces on SiGe(001), and has no native oxide, interlayer, hydrogen or fixed charge. The insulator has just enough extra anions to take the electrons of the faces' cut bonds. The channel is an unstrained, ordered cell of eight atoms, and not a random alloy. The insulator was melted and quenched between the faces by the learned potential PET-MAD, with every mass set to 25 u, under restraints that keep the channel whole, its back bonds free of anions, the anions apart and the film unpolarised. Then r²SCAN relaxed it for up to about eight steps at one k-point, with the channel's inner planes held, and lined up the two sides by the potentials at their atoms. The insulator's edges are medians over 6 cells of the glass alone, which PET-MAD quenched and r²SCAN relaxed. They are from PBE0 with 1/ε∞ of exact exchange, in one snapshot of PET-MAD's zero-point and 300 K vibrations. The channel's edges are HSE06's at r²SCAN's lattice, with the valence edge raised as spin–orbit coupling raises r²SCAN's. The code is our DFT code, but for the channel's lattice and spin–orbit shift and the glass's ε∞, which are VASP's.", "check_against_measurements": {"summary": "This method failed its check, against internal photoemission from one group on 12 channels and photoemission from seven groups on silicon. Between channels, a change in the insulator's conduction edge over the channel's valence edge was 0.68 eV off (root mean square), where 0.5 was allowed and predicting no change gives 0.70. A change of insulator was 0.69 eV off for electrons, against 0.64, and 0.87 for holes, against 0.92. Without silica, both were about twice as far off as predicting no change. Against internal photoemission, the conduction edges of insulators other than silica lay 0.5 eV too low on silicon, on average, and 0.5 eV too high on germanium. Barriers for holes were 0.7 eV too high on average, and Al₂O₃'s and HfO₂'s on silicon 0.9 to 2.3 eV too high. Nine of the alloy channels weren't compared, SiGe among them. The channel's gap, which the barrier for electrons subtracts, is unchecked, as are the density, the permittivity and the bonds.", "properties": {}}, "caveats": ["The potential feels no long-range field, and it sets where the ions near the interface end up, and so the interface's dipole. Melting eight pairs again in r²SCAN moved their mean barriers by up to 0.7 eV, and the standard errors leave that out.", "A stack has a gap if r²SCAN gives it over 0.3 eV at its one k-point. The others are averaged in, and the mean is unsound if they are the majority.", "By our own rule, a cell is partly crystallised if its cations' strongest Bragg peak is over half a perfect crystal's. Glassy ones have 0.15 to 0.4 of it, and some lie between.", "The hybrid's gaps of these glasses can miss those of real films by about 2 eV either way. Silica's is 9.9 eV against a measured 8.9 (Afanas'ev and Stesmans, 2000)."], "this_stack": {"electron_barrier_ev": 1.393, "hole_barrier_ev": 1.851, "r2scan_gap_at_one_k_point_ev": 1.064}, "mean_of_all_stacks": {"electron_barrier_ev": 1.232, "hole_barrier_ev": 2.012, "percent_with_a_gap": 100.0}, "partly_crystallised": false, "strongest_bragg_peak_of_the_cations": 0.497, "mean_atom_of_the_channel_faces": {"bonds_to_insulator_anions": 2.0, "bonds_to_insulator_cations": 0.0, "bonds_along_the_face": 0.0, "share_with_under_four_bonds": 0.0}, "largest_force_left_ev_angstrom": 0.064, "quench_ps": 14.1, "structure_from_learned_potential": {"lattice_angstrom": [[11.106, 0.0, 0.0], [0.0, 11.106, 0.0], [0.0, 0.0, 36.662]], "sites_fractional": [["Si", 0.0297, 0.0246, 0.3843], ["Ge", 0.2336, 0.24, 0.3794], ["Si", 0.9913, 0.4842, 0.3763], ["Ge", 0.2754, 0.7831, 0.3814], ["Si", 0.4901, 0.9843, 0.3764], ["Ge", 0.7787, 0.276, 0.3843], ["Si", 0.5336, 0.526, 0.3818], ["Ge", 0.7483, 0.7407, 0.3722], ["Si", 0.1209, 0.3722, 0.3394], ["Ge", 0.38, 0.1272, 0.3414], ["Si", 0.1254, 0.8843, 0.3435], ["Ge", 0.3838, 0.6276, 0.3443], ["Si", 0.6271, 0.3775, 0.344], ["Ge", 0.886, 0.1266, 0.3451], ["Si", 0.6216, 0.8766, 0.3384], ["Ge", 0.8884, 0.6219, 0.3379], ["Si", 0.0013, 0.2475, 0.3028], ["Ge", 0.2487, 0.004, 0.3033], ["Si", 0.0099, 0.7553, 0.3036], ["Ge", 0.2503, 0.5037, 0.3048], ["Si", 0.5062, 0.2526, 0.3045], ["Ge", 0.7517, 0.0065, 0.3044], ["Si", 0.5018, 0.7481, 0.3027], ["Ge", 0.7481, 0.5001, 0.303], ["Si", 0.1223, 0.125, 0.2651], ["Ge", 0.3778, 0.375, 0.2651], ["Si", 0.1223, 0.625, 0.2651], ["Ge", 0.3778, 0.875, 0.2651], ["Si", 0.6223, 0.125, 0.2651], ["Ge", 0.8778, 0.375, 0.2651], ["Si", 0.6223, 0.625, 0.2651], ["Ge", 0.8778, 0.875, 0.2651], ["Si", 0.0027, 0.0, 0.2272], ["Ge", 0.2472, 0.25, 0.2272], ["Si", 0.0027, 0.5, 0.2272], ["Ge", 0.2472, 0.75, 0.2272], ["Si", 0.5027, 0.0, 0.2272], ["Ge", 0.7472, 0.25, 0.2272], ["Si", 0.5027, 0.5, 0.2272], ["Ge", 0.7472, 0.75, 0.2272], ["Si", 0.1223, 0.375, 0.1893], ["Ge", 0.3778, 0.125, 0.1893], ["Si", 0.1223, 0.875, 0.1893], ["Ge", 0.3778, 0.625, 0.1893], ["Si", 0.6223, 0.375, 0.1893], ["Ge", 0.8778, 0.125, 0.1893], ["Si", 0.6223, 0.875, 0.1893], ["Ge", 0.8778, 0.625, 0.1893], ["Si", 0.0027, 0.25, 0.1515], ["Ge", 0.2472, 0.0, 0.1515], ["Si", 0.0027, 0.75, 0.1515], ["Ge", 0.2472, 0.5, 0.1515], ["Si", 0.5027, 0.25, 0.1515], ["Ge", 0.7472, 0.0, 0.1515], ["Si", 0.5027, 0.75, 0.1515], ["Ge", 0.7472, 0.5, 0.1515], ["Si", 0.1223, 0.125, 0.1136], ["Ge", 0.3778, 0.375, 0.1136], ["Si", 0.1223, 0.625, 0.1136], ["Ge", 0.3778, 0.875, 0.1136], ["Si", 0.6223, 0.125, 0.1136], ["Ge", 0.8778, 0.375, 0.1136], ["Si", 0.6223, 0.625, 0.1136], ["Ge", 0.8778, 0.875, 0.1136], ["Si", 0.9982, 0.0056, 0.0758], ["Ge", 0.2516, 0.2433, 0.0755], ["Si", 0.0047, 0.4991, 0.0745], ["Ge", 0.2472, 0.7486, 0.074], ["Si", 0.503, 0.9999, 0.0743], ["Ge", 0.7488, 0.248, 0.0745], ["Si", 0.4973, 0.5061, 0.0763], ["Ge", 0.7497, 0.7472, 0.0755], ["Si", 0.1247, 0.3657, 0.0382], ["Ge", 0.3783, 0.1201, 0.0345], ["Si", 0.1153, 0.8787, 0.0393], ["Ge", 0.3816, 0.6283, 0.0342], ["Si", 0.6144, 0.3771, 0.041], ["Ge", 0.88, 0.1268, 0.0342], ["Si", 0.6235, 0.8706, 0.0376], ["Ge", 0.882, 0.6265, 0.036], ["Si", 0.0296, 0.23, 0.997], ["Ge", 0.225, 0.0052, 0.9973], ["Si", 0.9848, 0.7788, 0.9992], ["Ge", 0.2679, 0.4706, 0.9996], ["Si", 0.487, 0.2716, 0.0013], ["Ge", 0.762, 0.9778, 0.9979], ["Si", 0.5285, 0.7367, 0.9966], ["Ge", 0.7249, 0.512, 0.002], ["O", 0.639, 0.6269, 0.3883], ["O", 0.4765, 0.2816, 0.7908], ["O", 0.8641, 0.5934, 0.4819], ["O", 0.7823, 0.9762, 0.6694], ["Sr", 0.9891, 0.515, 0.9546], ["O", 0.1203, 0.2493, 0.6656], ["O", 0.2559, 0.9385, 0.955], ["O", 0.355, 0.1218, 0.7053], ["O", 0.5764, 0.2639, 0.6525], ["O", 0.2156, 0.4996, 0.9545], ["O", 0.5575, 0.2238, 0.9664], ["Sr", 0.7239, 0.1709, 0.607], ["Sr", 0.6887, 0.8272, 0.6292], ["O", 0.2076, 0.1037, 0.7977], ["Sr", 0.6969, 0.8945, 0.5354], ["O", 0.0603, 0.4988, 0.5785], ["Sr", 0.2063, 0.6131, 0.6153], ["Sr", 0.8911, 0.5656, 0.6203], ["O", 0.0597, 0.9274, 0.8564], ["Sr", 0.4546, 0.1916, 0.8591], ["Sr", 0.7299, 0.2275, 0.5039], ["Sr", 0.4071, 0.3815, 0.7276], ["Sr", 0.2674, 0.527, 0.4352], ["O", 0.5972, 0.9844, 0.5893], ["Sr", 0.9424, 0.9404, 0.914], ["O", 0.7965, 0.775, 0.7559], ["O", 0.87, 0.3451, 0.636], ["O", 0.803, 0.7808, 0.4153], ["O", 0.6251, 0.8409, 0.4763], ["O", 0.3142, 0.4735, 0.6674], ["O", 0.2759, 0.7424, 0.8784], ["Sr", 0.0014, 0.1184, 0.8324], ["Sr", 0.9191, 0.1684, 0.6727], ["O", 0.3889, 0.37, 0.9853], ["O", 0.9405, 0.5552, 0.8942], ["O", 0.7838, 0.8394, 0.8827], ["O", 0.0634, 0.9382, 0.7094], ["Sr", 0.558, 0.463, 0.8319], ["Sr", 0.4789, 0.6244, 0.6653], ["Sr", 0.0496, 0.2732, 0.602], ["Sr", 0.9745, 0.4248, 0.4627], ["Sr", 0.996, 0.883, 0.6488], ["O", 0.1218, 0.1241, 0.984], ["O", 0.8114, 0.0329, 0.8102], ["Sr", 0.2543, 0.9646, 0.8854], ["O", 0.6297, 0.6357, 0.9847], ["O", 0.1868, 0.3718, 0.7482], ["O", 0.3198, 0.1569, 0.9077], ["O", 0.6734, 0.5797, 0.6352], ["Sr", 0.7071, 0.0354, 0.8686], ["Sr", 0.2506, 0.3222, 0.8097], ["O", 0.0283, 0.27, 0.5052], ["Sr", 0.5629, 0.8064, 0.7564], ["O", 0.161, 0.5566, 0.4919], ["Sr", 0.1027, 0.4505, 0.6902], ["Sr", 0.8323, 0.9789, 0.7378], ["Sr", 0.9747, 0.6487, 0.534], ["Sr", 0.4564, 0.141, 0.5499], ["Sr", 0.9687, 0.3878, 0.773], ["Sr", 0.5652, 0.057, 0.6815], ["Sr", 0.11, 0.6051, 0.8545], ["Sr", 0.8685, 0.8139, 0.8219], ["O", 0.5297, 0.1518, 0.4868], ["O", 0.4881, 0.9753, 0.8746], ["O", 0.8788, 0.8684, 0.9832], ["Sr", 0.0281, 0.067, 0.4813], ["O", 0.3822, 0.9283, 0.5293], ["O", 0.6361, 0.2731, 0.8845], ["O", 0.1696, 0.814, 0.5868], ["O", 0.0399, 0.665, 0.6614], ["O", 0.2887, 0.3064, 0.4192], ["Sr", 0.7687, 0.2324, 0.941], ["O", 0.5737, 0.6683, 0.8062], ["O", 0.984, 0.2976, 0.9612], ["O", 0.8271, 0.0357, 0.504], ["O", 0.391, 0.8927, 0.3949], ["O", 0.2328, 0.7435, 0.4257], ["Sr", 0.5064, 0.2551, 0.4315], ["Sr", 0.5474, 0.4537, 0.5929], ["Sr", 0.6801, 0.6512, 0.4559], ["O", 0.9552, 0.0786, 0.6094], ["O", 0.7405, 0.2404, 0.43], ["O", 0.1289, 0.126, 0.3973], ["Sr", 0.7484, 0.9827, 0.4405], ["O", 0.3546, 0.3913, 0.8671], ["Sr", 0.3341, 0.2632, 0.6466], ["O", 0.4701, 0.8488, 0.6631], ["Sr", 0.2894, 0.9079, 0.6985], ["O", 0.0599, 0.3507, 0.8405], ["O", 0.9734, 0.9729, 0.4215], ["Sr", 0.3994, 0.8585, 0.5944], ["O", 0.0526, 0.7269, 0.964], ["O", 0.7695, 0.4008, 0.8057], ["O", 0.5571, 0.0489, 0.4098], ["O", 0.0609, 0.5448, 0.4101], ["O", 0.0589, 0.8478, 0.503], ["O", 0.8962, 0.5057, 0.7234], ["Sr", 0.14, 0.1551, 0.7301], ["Sr", 0.1869, 0.8677, 0.7998], ["Sr", 0.2445, 0.7658, 0.5234], ["O", 0.8904, 0.1436, 0.8912], ["Sr", 0.7188, 0.422, 0.6799], ["O", 0.4741, 0.7975, 0.961], ["Sr", 0.5005, 0.41, 0.9203], ["O", 0.6334, 0.2834, 0.5591], ["O", 0.7668, 0.4578, 0.9588], ["Sr", 0.9843, 0.7036, 0.7309], ["Sr", 0.4785, 0.0238, 0.9415], ["O", 0.0502, 0.6986, 0.7973], ["O", 0.3541, 0.8708, 0.7575], ["Sr", 0.185, 0.3891, 0.5337], ["O", 0.5654, 0.525, 0.7193], ["Sr", 0.9992, 0.9346, 0.5632], ["Sr", 0.8536, 0.3728, 0.8658], ["Sr", 0.4967, 0.7522, 0.8625], ["Sr", 0.7203, 0.5687, 0.7632], ["O", 0.3013, 0.2744, 0.5801], ["Sr", 0.7092, 0.2027, 0.7796], ["O", 0.715, 0.0197, 0.9541], ["O", 0.4157, 0.6411, 0.5941], ["Sr", 0.0123, 0.7467, 0.4439], ["O", 0.8498, 0.7796, 0.5799], ["O", 0.9086, 0.1989, 0.7413], ["O", 0.4936, 0.4872, 0.4225], ["O", 0.5849, 0.5744, 0.8894], ["Sr", 0.7499, 0.6593, 0.9165], ["O", 0.8907, 0.3934, 0.3952], ["Sr", 0.4492, 0.9528, 0.4682], ["Sr", 0.4144, 0.0803, 0.7678], ["Sr", 0.1891, 0.3144, 0.9064], ["Sr", 0.2693, 0.7189, 0.9429], ["O", 0.6142, 0.0323, 0.7449]]}, "structure_after_r2scan": {"lattice_angstrom": [[11.106, 0.0, 0.0], [0.0, 11.106, 0.0], [0.0, 0.0, 36.662]], "sites_fractional": [["Si", 0.0262, 0.0235, 0.3833], ["Ge", 0.2315, 0.2381, 0.379], ["Si", 0.9893, 0.4818, 0.3759], ["Ge", 0.2712, 0.7808, 0.3814], ["Si", 0.486, 0.9823, 0.3756], ["Ge", 0.7763, 0.2751, 0.3838], ["Si", 0.5304, 0.524, 0.3813], ["Ge", 0.7441, 0.7397, 0.3724], ["Si", 0.1198, 0.3701, 0.3392], ["Ge", 0.3777, 0.1269, 0.3409], ["Si", 0.1233, 0.8819, 0.3434], ["Ge", 0.3803, 0.6266, 0.3444], ["Si", 0.6253, 0.3756, 0.3439], ["Ge", 0.883, 0.1267, 0.3447], ["Si", 0.6201, 0.875, 0.3382], ["Ge", 0.8861, 0.6229, 0.3383], ["Si", 0.9998, 0.2467, 0.3024], ["Ge", 0.2469, 0.0018, 0.3031], ["Si", 0.0081, 0.7542, 0.3032], ["Ge", 0.249, 0.5018, 0.3044], ["Si", 0.5049, 0.2519, 0.304], ["Ge", 0.7505, 0.0047, 0.304], ["Si", 0.5002, 0.7466, 0.3025], ["Ge", 0.7471, 0.499, 0.303], ["Si", 0.1223, 0.125, 0.2651], ["Ge", 0.3778, 0.375, 0.2651], ["Si", 0.1223, 0.625, 0.2651], ["Ge", 0.3778, 0.875, 0.2651], ["Si", 0.6223, 0.125, 0.2651], ["Ge", 0.8778, 0.375, 0.2651], ["Si", 0.6223, 0.625, 0.2651], ["Ge", 0.8778, 0.875, 0.2651], ["Si", 0.0027, 0.0, 0.2272], ["Ge", 0.2472, 0.25, 0.2272], ["Si", 0.0027, 0.5, 0.2272], ["Ge", 0.2472, 0.75, 0.2272], ["Si", 0.5027, 0.0, 0.2272], ["Ge", 0.7472, 0.25, 0.2272], ["Si", 0.5027, 0.5, 0.2272], ["Ge", 0.7472, 0.75, 0.2272], ["Si", 0.1223, 0.375, 0.1893], ["Ge", 0.3778, 0.125, 0.1893], ["Si", 0.1223, 0.875, 0.1893], ["Ge", 0.3778, 0.625, 0.1893], ["Si", 0.6223, 0.375, 0.1893], ["Ge", 0.8778, 0.125, 0.1893], ["Si", 0.6223, 0.875, 0.1893], ["Ge", 0.8778, 0.625, 0.1893], ["Si", 0.0027, 0.25, 0.1515], ["Ge", 0.2472, 0.0, 0.1515], ["Si", 0.0027, 0.75, 0.1515], ["Ge", 0.2472, 0.5, 0.1515], ["Si", 0.5027, 0.25, 0.1515], ["Ge", 0.7472, 0.0, 0.1515], ["Si", 0.5027, 0.75, 0.1515], ["Ge", 0.7472, 0.5, 0.1515], ["Si", 0.1223, 0.125, 0.1136], ["Ge", 0.3778, 0.375, 0.1136], ["Si", 0.1223, 0.625, 0.1136], ["Ge", 0.3778, 0.875, 0.1136], ["Si", 0.6223, 0.125, 0.1136], ["Ge", 0.8778, 0.375, 0.1136], ["Si", 0.6223, 0.625, 0.1136], ["Ge", 0.8778, 0.875, 0.1136], ["Si", 0.9974, 0.0057, 0.076], ["Ge", 0.2507, 0.244, 0.0757], ["Si", 0.0035, 0.4992, 0.0747], ["Ge", 0.2472, 0.7488, 0.0744], ["Si", 0.5023, 0.9997, 0.0746], ["Ge", 0.7483, 0.2488, 0.0749], ["Si", 0.4964, 0.5059, 0.0763], ["Ge", 0.7491, 0.7475, 0.0757], ["Si", 0.1221, 0.3652, 0.0382], ["Ge", 0.3765, 0.1191, 0.035], ["Si", 0.1143, 0.877, 0.0399], ["Ge", 0.3786, 0.6279, 0.034], ["Si", 0.6133, 0.3756, 0.0411], ["Ge", 0.8777, 0.1271, 0.0344], ["Si", 0.6214, 0.8697, 0.0378], ["Ge", 0.8796, 0.6254, 0.0362], ["Si", 0.0276, 0.2289, 0.9972], ["Ge", 0.2224, 0.0043, 0.9984], ["Si", 0.9838, 0.7769, 0.9999], ["Ge", 0.2646, 0.4692, 0.9997], ["Si", 0.4842, 0.2705, 0.0019], ["Ge", 0.761, 0.9756, 0.9987], ["Si", 0.5263, 0.7358, 0.9968], ["Ge", 0.7223, 0.5112, 0.0025], ["O", 0.6361, 0.6244, 0.3876], ["O", 0.4555, 0.2766, 0.789], ["O", 0.8573, 0.5881, 0.4804], ["O", 0.7572, 0.9647, 0.6679], ["Sr", 0.9842, 0.5133, 0.9546], ["O", 0.0951, 0.2433, 0.6634], ["O", 0.2571, 0.9363, 0.9567], ["O", 0.3266, 0.1053, 0.7026], ["O", 0.5508, 0.2597, 0.6528], ["O", 0.2134, 0.4974, 0.9545], ["O", 0.552, 0.2214, 0.9666], ["Sr", 0.7007, 0.1664, 0.6079], ["Sr", 0.6616, 0.8206, 0.627], ["O", 0.1912, 0.0977, 0.7977], ["Sr", 0.6814, 0.8941, 0.5349], ["O", 0.0367, 0.4921, 0.5781], ["Sr", 0.1799, 0.6097, 0.615], ["Sr", 0.8624, 0.5598, 0.6189], ["O", 0.0449, 0.9255, 0.8581], ["Sr", 0.4356, 0.1842, 0.8571], ["Sr", 0.7283, 0.2252, 0.5049], ["Sr", 0.3817, 0.3961, 0.728], ["Sr", 0.2646, 0.525, 0.4355], ["O", 0.5742, 0.9811, 0.5877], ["Sr", 0.9232, 0.9375, 0.9142], ["O", 0.7798, 0.768, 0.7577], ["O", 0.8438, 0.3387, 0.6369], ["O", 0.795, 0.7794, 0.4159], ["O", 0.6124, 0.8361, 0.4762], ["O", 0.2901, 0.4705, 0.6683], ["O", 0.264, 0.7409, 0.8779], ["Sr", 0.9859, 0.1132, 0.8322], ["Sr", 0.8965, 0.1564, 0.6725], ["O", 0.3863, 0.3693, 0.9862], ["O", 0.9284, 0.5489, 0.8943], ["O", 0.7655, 0.8349, 0.8826], ["O", 0.0353, 0.9352, 0.7063], ["Sr", 0.5365, 0.4558, 0.8312], ["Sr", 0.4543, 0.6221, 0.6621], ["Sr", 0.0138, 0.271, 0.6014], ["Sr", 0.9733, 0.4214, 0.4628], ["Sr", 0.9646, 0.8738, 0.6472], ["O", 0.1198, 0.1226, 0.9847], ["O", 0.7947, 0.0305, 0.8098], ["Sr", 0.24, 0.9614, 0.8876], ["O", 0.6283, 0.6353, 0.9852], ["O", 0.163, 0.3634, 0.7468], ["O", 0.3087, 0.156, 0.9082], ["O", 0.6474, 0.5728, 0.6339], ["Sr", 0.6917, 0.0354, 0.868], ["Sr", 0.2315, 0.3151, 0.808], ["O", 0.0202, 0.2641, 0.5058], ["Sr", 0.5354, 0.7887, 0.7542], ["O", 0.1527, 0.5511, 0.4919], ["Sr", 0.0736, 0.4428, 0.6889], ["Sr", 0.8069, 0.9694, 0.7371], ["Sr", 0.9585, 0.6465, 0.5338], ["Sr", 0.4473, 0.137, 0.5483], ["Sr", 0.9476, 0.3769, 0.772], ["Sr", 0.5382, 0.0473, 0.68], ["Sr", 0.0967, 0.5979, 0.854], ["Sr", 0.8542, 0.8126, 0.822], ["O", 0.5313, 0.1428, 0.4859], ["O", 0.4724, 0.9721, 0.8744], ["O", 0.8788, 0.8677, 0.9841], ["Sr", 0.0222, 0.0622, 0.4807], ["O", 0.3594, 0.9302, 0.5272], ["O", 0.6182, 0.262, 0.8841], ["O", 0.1455, 0.8067, 0.5843], ["O", 0.0134, 0.6574, 0.6603], ["O", 0.2874, 0.3041, 0.4187], ["Sr", 0.7619, 0.2309, 0.9413], ["O", 0.5478, 0.6589, 0.8058], ["O", 0.9816, 0.2945, 0.961], ["O", 0.8208, 0.0309, 0.5043], ["O", 0.386, 0.8915, 0.3939], ["O", 0.2291, 0.7418, 0.4258], ["Sr", 0.5062, 0.2513, 0.4312], ["Sr", 0.5089, 0.4352, 0.5922], ["Sr", 0.6714, 0.6465, 0.4555], ["O", 0.926, 0.0748, 0.6074], ["O", 0.7378, 0.2367, 0.4291], ["O", 0.1276, 0.1229, 0.3963], ["Sr", 0.7397, 0.9809, 0.4414], ["O", 0.3371, 0.3851, 0.8655], ["Sr", 0.3112, 0.2591, 0.6469], ["O", 0.4423, 0.8443, 0.66], ["Sr", 0.2609, 0.8953, 0.6972], ["O", 0.0427, 0.3445, 0.8399], ["O", 0.9679, 0.9718, 0.4203], ["Sr", 0.3735, 0.8559, 0.593], ["O", 0.0519, 0.7234, 0.965], ["O", 0.7493, 0.3922, 0.805], ["O", 0.552, 0.0461, 0.4092], ["O", 0.0597, 0.5407, 0.4098], ["O", 0.0426, 0.8421, 0.5016], ["O", 0.8761, 0.5011, 0.7242], ["Sr", 0.1176, 0.146, 0.7287], ["Sr", 0.1787, 0.8598, 0.8034], ["Sr", 0.228, 0.7617, 0.5221], ["O", 0.8756, 0.1418, 0.8908], ["Sr", 0.6914, 0.4189, 0.6795], ["O", 0.4727, 0.7946, 0.9607], ["Sr", 0.4812, 0.3975, 0.919], ["O", 0.6219, 0.279, 0.5585], ["O", 0.7655, 0.4567, 0.9596], ["Sr", 0.9665, 0.6989, 0.7316], ["Sr", 0.4721, 0.0231, 0.9409], ["O", 0.0357, 0.6984, 0.7981], ["O", 0.3315, 0.8629, 0.7564], ["Sr", 0.174, 0.3879, 0.5357], ["O", 0.5424, 0.5378, 0.719], ["Sr", 0.9769, 0.9318, 0.5613], ["Sr", 0.8362, 0.3683, 0.8649], ["Sr", 0.4863, 0.7478, 0.8627], ["Sr", 0.703, 0.564, 0.7637], ["O", 0.3151, 0.2917, 0.5794], ["Sr", 0.6884, 0.1958, 0.778], ["O", 0.7149, 0.0175, 0.9549], ["O", 0.3885, 0.6379, 0.5934], ["Sr", 0.0035, 0.7426, 0.4431], ["O", 0.8286, 0.7752, 0.5786], ["O", 0.8863, 0.1918, 0.7397], ["O", 0.4918, 0.4854, 0.4223], ["O", 0.5708, 0.5636, 0.8891], ["Sr", 0.7358, 0.6513, 0.9162], ["O", 0.888, 0.3918, 0.3946], ["Sr", 0.4378, 0.9502, 0.4671], ["Sr", 0.3927, 0.0741, 0.7649], ["Sr", 0.1719, 0.3094, 0.9051], ["Sr", 0.267, 0.7155, 0.9428], ["O", 0.5918, 0.0234, 0.7431]]}, "definitions": "The barrier for holes is the channel's valence edge less the insulator's, and that for electrons is the insulator's conduction edge less the channel's. By our own rule, the glass's valence edge passes over one filled level for every 20 anions, which in oxides usually puts it 0.2 to 0.7 eV under the highest, and with nitrogen can put it further. Its conduction edge passes over up to as many empty levels that are spread over fewer than ten atoms.", "run_times": ["r²SCAN and HSE06 on the channel's crystal in our DFT code (8 atoms): 40 s on 16 vCPUs (AMD EPYC).", "melt, quench and vibrations of the glass with PET-MAD, 6 runs (100 atoms): 852 to 1,405 s each on 4 vCPUs (AMD EPYC, Intel Xeon).", "r²SCAN relaxation of the glass in our DFT code, 6 runs (100 atoms): 129 to 1,080 s each on 16 vCPUs (AMD EPYC, Intel Xeon).", "levels of the glass in our DFT code, once with HSE06 and twice with dielectric-dependent PBE0, 6 runs (100 atoms): 289 to 394 s each on 16 vCPUs (AMD EPYC, Intel Xeon).", "melt and quench of the insulator on the channel with PET-MAD, 10 runs (220 atoms): 510 to 1,125 s each on 16 vCPUs (AMD EPYC, Intel Xeon).", "r²SCAN relaxation of the stack in our DFT code, 10 runs (220 atoms): 192 to 528 s each on 16 vCPUs (AMD EPYC, Intel Xeon)."]}